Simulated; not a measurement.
{"formula": "Fe3Ni", "space_group": "P4/mmm", "property": "relaxed structure and formation energy", "method": {"name": "r²SCAN", "program": "dft", "known_error": "On magnetic metals in our tests, it missed measured formation enthalpies by 0.08 eV per atom and volumes by 2% on average. Its competing phases and elements may have used any of our builds. Put on one zero, their energies agreed within 0.13 meV per atom in nine of ten, but about one magnetic run in fifty ended in another state."}, "notes": ["A learned potential took the relaxation's first steps, and DFT finished it. No distortion of lower symmetry was looked for, except any that an order of spins or orbitals brings, so the crystal may be unstable against one.", "The hull is built from a list of measured and predicted phases of these elements, in the same method. Most of those were relaxed by a learned potential and then loosely by DFT, which in a few left the potential's cell as it was.", "In our tests the cohesive energies of 22 transition metals missed by 0.4 eV per atom on average, and a compound carries its elements' errors in proportion.", "The states at the Fermi level are averaged over about 0.1 eV.", "A label such as Fe1 counts that element's sites, in the structure's order.", "The formation energy is relative to ferromagnetic bcc Fe and ferromagnetic fcc Ni.", "r²SCAN puts the magnetic metals Cr, Fe and Co too low in energy beside many of their compounds, so one that has been made can seem unstable, most of all where that element is among its competing phases. In our tests, the formation energies of CoSb, Co₂P, Zr₂Co, HfCo₂, FeGe, FeSi and Cr₃Si lay about 0.1 to 0.2 eV per atom above measured ones, but those of Pt's alloys with Cr or Fe (CrPt₃, FePt, FePt₃ and Fe₃Pt) lay about as far below.", "r²SCAN can give a metal moments that are too large, or that the real one lacks, and can choose the wrong order."], "caution": "Some of these results are doubtful; see the notes after them.", "values": {"formation_energy_eV_per_atom": -0.024, "energy_above_hull_meV_per_atom": 42, "cohesive_energy_eV_per_atom": 4.69, "band_gap_eV": 0.0, "states_at_fermi_level_per_eV_per_atom": 0.64, "unenhanced_sommerfeld_coefficient_mJ_per_K2_per_mol_of_atoms": 1.51, "density_g_per_cm3": 8.1, "volume_Å3_per_atom": 11.59, "magnetic_order": "ferromagnetic", "kind_of_order_is_decided_in_this_method": true, "net_moment_μB_per_formula_unit": 9.03, "dimensions_of_bonding": 3, "is_polar": false, "nearest_neighbours_Å": {"Fe–Fe": 2.5, "Ni–Ni": 2.5}, "neighbours": {"Fe1": "12 Fe (4 at 2.50 and 8 at 2.63 Å) [cuboctahedron]", "Fe2": "8 Fe (4 at 2.50 and 4 at 2.63 Å) and 4 Ni at 2.50 Å [cuboctahedron]", "Ni": "4 Ni at 2.50 Å and 8 Fe at 2.50 Å [cuboctahedron]"}, "lowest_mixture_of_other_formulas": [{"formula": "Fe8Ni", "space_group": "I4/mmm", "share_of_atoms": 0.643, "formation_energy_eV_per_atom": -0.044, "structure_is_from": "Alexandria"}, {"formula": "FeNi", "space_group": "P4/mmm", "share_of_atoms": 0.357, "formation_energy_eV_per_atom": -0.105, "structure_is_from": "the Materials Project"}], "energy_above_that_mixture_meV_per_atom": 42}, "structure": {"cell": {"a": 2.498, "c": 7.431}, "sites": [["Fe", "1a", 0, 0, 0], ["Fe", "2h", 0.5, 0.5, 0.2623], ["Ni", "1b", 0, 0, 0.5]], "relaxed_in": "r²SCAN", "before_relaxation": {"source": "a calculated one from the Alexandria database", "space_group": "P4/mmm", "cell": {"a": 2.474, "c": 7.224}, "sites": [["Fe", "1a", 0, 0, 0], ["Fe", "2h", 0.5, 0.5, 0.2498], ["Ni", "1b", 0, 0, 0.5]]}}, "notes_on_the_results": {"notes": ["In a separate calculation of its elastic constants at 0 K, a strain lowered the structure's energy, so it came out mechanically unstable. These values are for it undistorted.", "Another structure of this formula, one built by analogy with a form of Fe₃Co, in space group P4/mmm too but with its atoms arranged differently, lies 18 meV per atom below the crystal. That structure has a formation energy of −0.041 eV per atom and 11.5 Å³ per atom, and is listed with 4 atoms in its primitive cell. On its own mesh of k-points, that structure's gap is zero in r²SCAN."]}, "run_times": {"relaxation_and_ground_state": ["The learned potential PET-OMat, first guess at the structure, which DFT may not use (4 atoms): 7 s on 4 vCPUs (AMD EPYC).", "r²SCAN single point, 17 runs: from 7 s (4 atoms, 243 k-points, spin-polarised) to 45 s (8 atoms, 968 k-points, spin-polarised) on 4 vCPUs, summing to 5.2 min.", "r²SCAN single point, 3 runs (spin-polarised, light settings): from 9 s (8 atoms, 512 k-points) to 10 s (16 atoms, 256 k-points) on 16 vCPUs (AMD EPYC), summing to 29 s.", "r²SCAN relaxation (4 atoms, 864 k-points, spin-polarised, 6 steps): 24 s on 4 vCPUs (Intel Xeon).", "r²SCAN relaxation, 4 runs (spin-polarised): from 12 s (8 atoms, 420 k-points, 6 steps) to 39 s (8 atoms, 432 k-points, 14 steps) on 16 vCPUs, summing to 1.8 min.", "r²SCAN single point with band energies (4 atoms, 4,332 k-points, bands at 381 k-points, spin-polarised): 11 s on 16 vCPUs (AMD EPYC).", "Together these used 63 vCPU-minutes."]}}